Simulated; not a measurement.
{"formula": "ScPtSi", "space_group": "Pnma", "property": "phonon spectrum", "method": {"name": "harmonic phonons by finite displacements in r²SCAN", "program": "The DFT code for the forces and phonopy 4.13 for the interpolation, with our own scripts for the force constants and sums", "known_error": "In our tests on crystals that r²SCAN makes metals without moments, the entropy at 298 K was typically 2% from the measured one and at worst 13% too low (13 crystals), the highest optical frequency at Γ, without any longitudinal shift, typically 4% and at worst 14% (14), and the zone's boundary wasn't tested."}, "notes": ["The force constants are from frozen waves at 8 distinct wavevectors, on a superlattice that is at least 8 Å across.", "The electrons are smeared by 0.15 eV, which weakens any anomaly that comes from the Fermi surface.", "On a superlattice under 10 Å across the displacements may be off by 5% or more, since it has few of the long waves on which they rest.", "The sums over the modes are given whether or not the crystal survives to each temperature, and leave out anharmonicity, thermal expansion and the electrons' part.", "The k-points can move a metal's low modes far: in our tests a denser mesh raised one by half in one metal, and made a large imaginary one real in another.", "An instability that the Fermi surface causes between the calculated wavevectors could be missed, as could a weak one to a uniform strain.", "The Debye temperature is that of a Debye spectrum with the same mean frequency, and can lie far from the usual one, which rests on the sound waves.", "The dispersion's lines are in the reciprocal axes of the conventional cell, and run from Γ up to the wave that doubles the primitive cell. A point with * is interpolated, which is least sure for the lowest branches, and can make a real mode imaginary. On a superlattice under 10 Å across, a low mode with * can be off by half or more, as one was in our test of HfVGe.", "Wavevectors q are in the reciprocal axes of the conventional cell.", "The values leave out spin–orbit coupling."], "structure": {"cell": {"a": 6.608, "b": 4.139, "c": 7.271}, "sites": [["Sc", "4c", 0.0023, 0.25, 0.2012], ["Pt", "4c", 0.2995, 0.25, 0.9159], ["Si", "4c", 0.1913, 0.25, 0.5923]], "relaxed_in": "r²SCAN", "starting_structure": "a calculated one from the Materials Project"}, "values": {"has_imaginary_modes": false, "highest_frequency_cm-1": 388, "optical_frequencies_at_gamma_cm-1": [84, 86, 90, 92, 93, 98, 103, 123, 125, 141, 167, 170, 180, 185, 188, 191, 194, 196, 196, 211, 238, 248, 274, 277, 281, 325, 325, 344, 348, 352, 353, 361, 380], "frequencies_at_zone_boundary_cm-1": {"q = (1/2, 0, 0)": [56, 56, 61, 61, 86, 86, 90, 90, 94, 94, 128, 128, 162, 162, 190, 190, 192, 192, 193, 193, 201, 201, 209, 209, 245, 245, 276, 276, 325, 325, 348, 348, 353, 353, 369, 369], "q = (0, 0, 1/2)": [57, 57, 66, 66, 93, 93, 99, 99, 104, 104, 117, 117, 147, 147, 182, 182, 183, 183, 194, 194, 199, 199, 223, 223, 262, 262, 279, 279, 333, 333, 346, 346, 348, 348, 366, 366], "q = (0, 1/2, 0)": [70, 70, 90, 90, 99, 99, 100, 100, 115, 115, 121, 121, 159, 159, 161, 161, 176, 176, 190, 190, 208, 208, 224, 224, 243, 243, 271, 271, 343, 343, 350, 350, 370, 370, 385, 385], "q = (0, 1/2, 1/2)": [72, 72, 84, 84, 92, 92, 101, 101, 111, 111, 129, 129, 158, 158, 162, 162, 173, 173, 196, 196, 207, 207, 224, 224, 244, 244, 274, 274, 335, 335, 353, 353, 372, 372, 388, 388], "q = (1/2, 0, 1/2)": [74, 74, 75, 75, 82, 82, 82, 82, 110, 110, 113, 113, 157, 157, 184, 184, 192, 192, 198, 198, 200, 200, 220, 220, 241, 241, 274, 274, 338, 338, 340, 340, 350, 350, 366, 366], "q = (1/2, 1/2, 1/2)": [83, 83, 83, 83, 93, 93, 93, 93, 120, 120, 120, 120, 163, 163, 163, 163, 185, 185, 185, 185, 205, 205, 205, 205, 257, 257, 257, 257, 344, 344, 344, 344, 378, 378, 378, 378], "q = (1/2, 1/2, 0)": [84, 84, 84, 84, 102, 102, 102, 102, 118, 118, 118, 118, 156, 156, 156, 156, 198, 198, 198, 198, 205, 205, 205, 205, 252, 252, 252, 252, 346, 346, 346, 346, 376, 376, 376, 376]}, "dispersion_cm-1": {"(ζ, 0, 0)": {"ζ = 0": [0, 0, 0, 84, 86, 90, 92, 93, 98, 103, 123, 125, 141, 167, 170, 180, 185, 188, 191, 194, 195, 196, 211, 238, 248, 274, 277, 281, 325, 325, 344, 348, 352, 353, 361, 380], "ζ = 1/4*": [29, 33, 55, 77, 81, 90, 92, 93, 97, 98, 125, 127, 156, 165, 168, 185, 187, 188, 193, 195, 197, 198, 211, 237, 247, 251, 278, 281, 325, 325, 347, 348, 349, 359, 360, 377], "ζ = 1/2": [56, 56, 61, 61, 86, 86, 90, 90, 94, 94, 128, 128, 162, 162, 190, 190, 192, 192, 193, 193, 201, 201, 209, 209, 245, 245, 276, 276, 325, 325, 348, 348, 353, 353, 369, 369]}, "(0, ζ, 0)": {"ζ = 0": [0, 0, 0, 84, 86, 90, 92, 93, 98, 103, 123, 125, 141, 167, 170, 180, 185, 188, 191, 194, 195, 196, 211, 238, 248, 274, 277, 281, 325, 325, 344, 348, 352, 353, 361, 380], "ζ = 1/4*": [43, 63, 82, 90, 91, 96, 102, 103, 103, 108, 112, 122, 150, 162, 163, 174, 178, 182, 182, 195, 198, 202, 225, 226, 242, 269, 269, 275, 329, 334, 350, 355, 355, 370, 371, 380], "ζ = 1/2": [70, 70, 90, 90, 99, 99, 100, 100, 115, 115, 121, 121, 159, 159, 161, 161, 176, 176, 190, 190, 208, 208, 224, 224, 243, 243, 271, 271, 343, 343, 350, 350, 370, 370, 385, 385]}, "(0, 0, ζ)": {"ζ = 0": [0, 0, 0, 84, 86, 90, 92, 93, 98, 103, 123, 125, 141, 167, 170, 180, 185, 188, 191, 194, 195, 196, 211, 238, 248, 274, 277, 281, 325, 325, 344, 348, 352, 353, 361, 380], "ζ = 1/4*": [31, 36, 61, 75, 84, 88, 95, 97, 103, 104, 120, 124, 143, 156, 177, 184, 185, 187, 188, 196, 197, 197, 215, 232, 253, 271, 276, 281, 326, 334, 341, 348, 351, 357, 357, 375], "ζ = 1/2": [57, 57, 66, 66, 93, 93, 99, 99, 104, 104, 117, 117, 147, 147, 182, 182, 183, 183, 194, 194, 199, 199, 223, 223, 262, 262, 279, 279, 333, 333, 346, 346, 348, 348, 366, 366]}}, "density_of_states": {"bin_width_cm-1": 20, "percent_of_modes": [0, 0, 1, 6, 14, 8, 4, 5, 7, 12, 7, 3, 5, 6, 0, 0, 4, 9, 7, 1]}, "mean_frequency_cm-1": 202, "mean_frequency_by_element_cm-1": {"Sc": 200, "Pt": 106, "Si": 299}, "debye_temperature_of_the_mean_frequency_K": 387, "widest_gap_cm-1": 43, "branch_groups": [{"branches": 12, "range_cm-1": [0, 129], "kinetic_energy_percent": {"Pt": 92}}, {"branches": 16, "range_cm-1": [141, 281], "kinetic_energy_percent": {"Sc": 69, "Si": 27}}, {"branches": 8, "range_cm-1": [324, 388], "kinetic_energy_percent": {"Si": 90}}], "zero_point_energy_meV_per_atom": 37.5, "vibrational_free_energy_meV_per_atom": {"50 K": 37, "100 K": 34, "200 K": 18, "298 K": -9, "600 K": -132, "1000 K": -354}, "vibrational_entropy_J_per_K_mol_atoms": {"50 K": 2.8, "100 K": 9.5, "200 K": 21.5, "298 K": 30.2, "600 K": 46.8, "1000 K": 59.3}, "isochoric_heat_capacity_J_per_K_mol_atoms": {"50 K": 6.0, "100 K": 13.7, "200 K": 20.5, "298 K": 22.7, "600 K": 24.4, "1000 K": 24.7}, "isochoric_specific_heat_at_298_K_J_per_g_K": 0.254, "mean_on_site_force_constant_N_per_m": {"Sc": 112, "Pt": 155, "Si": 159}, "rms_displacement_along_one_axis_at_298_K_Å": {"Sc": 0.075, "Pt": 0.069, "Si": 0.075}, "rms_displacement_along_one_axis_at_0_K_Å": {"Sc": 0.045, "Pt": 0.03, "Si": 0.048}, "rms_displacement_by_axis_at_298_K_Å": {"Sc": {"a": 0.074, "b": 0.078, "c": 0.073}, "Pt": {"a": 0.077, "b": 0.066, "c": 0.065}, "Si": {"a": 0.087, "b": 0.067, "c": 0.069}}}, "ground_state": {"method": "r²SCAN", "program": "dft", "energy_above_hull_meV_per_atom": 0, "magnetic_order": "none"}, "notes_on_the_results": {"notes": ["The zone's boundary is listed only where a wave doubles the cell. The softest mode there has 81% of its kinetic energy on Pt and 10% on Sc, and moves the atoms mostly along b. Pt moves furthest."]}, "run_times": {"this_property": ["r²SCAN single point (12 atoms, 384 k-points): 26 s on 4 vCPUs (AMD EPYC).", "r²SCAN single point, 50 runs: from 20 s (12 atoms, 384 k-points) to 2.4 min (24 atoms, 192 k-points) on 16 vCPUs, summing to 49 min.", "phonopy, phonon spectrum and thermal properties from given force constants (12 atoms): 2 s on 4 vCPUs (Intel Xeon).", "phonopy, phonon density of states from given force constants (12 atoms): 1 s on 4 vCPUs (Intel Xeon).", "phonopy, phonon dispersion from given force constants (12 atoms): 1 s on 4 vCPUs (Intel Xeon).", "Together these used 13 vCPU-hours."]}}